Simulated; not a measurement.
{"formula": "Zr3TaN2", "space_group": "Cmcm", "property": "orbital make-up of the electronic states", "method": {"name": "r²SCAN, with Löwdin's projections of the states", "program": "our DFT code", "known_error": "In our tests on 61 crystals, our DFT code and VASP agreed within 0.05 eV on a centre and 1 point on a share nine times in ten, but another choice of orbitals often changes a share by 10 to 60% of itself, and typically moves a centre by 0.1 eV, or by 0.3 for an early metal's d and 0.7 for a metal's p."}, "notes": ["Our DFT code projects the states on free atoms' orbitals, made orthogonal by Löwdin's method, and our own script averages over energy, so counts and shares are approximate.", "A shell's centre is the mean energy of the middle 80% of its filled states, over all its element's atoms, and its marks are the means around their 10% and 90% points. Its count includes its share of the bonds, so a formally empty shell has one too.", "What a shell has below the lowest energy that is counted, as in the 2s bands of N, O and F, is left out, so its count can be short.", "Energies are from the Fermi level, and states are counted down to −12 eV. A shell may have gaps between its marks, so its centre is a mean and needn't be a level. Weight in a distant band can pull a mark far out, and the centre too.", "Densities of states are of both spins, and are converged to about 5%, except beside narrow peaks and in dips. Those at the Fermi level are averaged over about 0.1 eV, so beside a steep edge they take in its tail.", "The rest of the states lies in shells that aren't named, such as most elements' outer s, or in no orbital, as between the atoms. Most metals' empty p shells aren't projected on, so their neighbours' counts and shares take in part of that weight.", "These states are calculated without spin–orbit coupling, which would split Ta 5d."], "values": {"filled_shells": {"Zr 4d": {"electrons_per_atom": 2.8, "centre_eV": -2.43, "lower_mark_eV": -5.9, "upper_mark_eV": -0.6}, "Ta 5d": {"electrons_per_atom": 3.6, "centre_eV": -2.55, "lower_mark_eV": -6.1, "upper_mark_eV": -0.6}, "N 2p": {"electrons_per_atom": 4.0, "centre_eV": -5.39, "lower_mark_eV": -6.7, "upper_mark_eV": -3.8}}, "states_at_the_fermi_level_per_eV_per_atom": 0.37, "mean_states_per_eV_per_atom_in_ranges_from_the_fermi_level": {"−1.5 to 0 eV": 0.56, "−0.3 to 0 eV": 0.39, "0 to 0.3 eV": 0.41, "0 to 1.5 eV": 0.55}, "shares_at_the_fermi_level_percent": {"Zr 4d": 61, "Ta 5d": 23, "N 2p": 8, "the rest": 8}, "states_at_the_fermi_level_per_eV_per_atom_of_its_element": {"Zr 4d": 0.45, "Ta 5d": 0.51, "N 2p": 0.087}}, "structure": {"cell": {"a": 7.669, "b": 7.399, "c": 6.491}, "sites": [["Zr", "4c", 0, 0.2084, 0.25], ["Zr", "8e", 0.2932, 0, 0], ["Ta", "4c", 0, 0.8004, 0.25], ["N", "4a", 0, 0, 0], ["N", "4c", 0, 0.5115, 0.25]], "relaxed_in": "r²SCAN", "starting_structure": "a calculated one from the Alexandria database"}, "ground_state": {"method": "r²SCAN", "program": "our DFT code", "energy_above_hull_meV_per_atom": 83, "magnetic_order": "none"}, "notes_on_the_results": {"notes": ["Within 1.5 eV of the Fermi level the density of states, per eV and atom and averaged over about 0.1 eV, is highest (0.95) at the lower end of that range. Within 1.5 eV of the Fermi level it is lowest (0.33) at −0.35 eV."]}, "run_times": {"this_property": ["Our DFT code, r²SCAN single point with density of states (12 atoms, 294 k-points, 1,690-point k-mesh for the density of states): 24 s on 16 vCPUs (AMD EPYC)."]}}